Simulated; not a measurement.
{"formula": "Au5InSi", "space_group": "P4/mmm", "property": "Bader charges", "method": {"name": "r²SCAN, with Bader's analysis of the density", "program": "our DFT code", "known_error": "In our tests on over 100 crystals, our DFT code's and VASP's mean charges of an element differed by 0.01 e in the median, and by about 0.3 e at most, in perchlorates, where our DFT code's match a calculation with all the electrons."}, "notes": ["Sites are numbered by element in the order of the structure's list, and are given only where an element's atoms differ by 0.05 e or more.", "A Bader charge is not an oxidation state: in a salt it's usually smaller, and in an alloy it also counts how the atoms share the space.", "Our own script averages the atoms' charges, and gives any maximum of the density on a bond between two like atoms of a non-metal or metalloid to those atoms.", "Electrons between the atoms, as in an electride, count as an atom's unless the density has a maximum there.", "The values leave out spin–orbit coupling."], "structure": {"cell": {"a": 4.277, "c": 6.937}, "sites": [["Au", "1a", 0, 0, 0], ["Au", "4i", 0, 0.5, 0.2933], ["In", "1c", 0.5, 0.5, 0], ["Si", "1b", 0, 0, 0.5]], "relaxed_in": "r²SCAN", "starting_structure": "a calculated one from the Alexandria database"}, "values": {"mean_charges_e": {"Au": -0.37, "In": 0.91, "Si": 0.97}, "charges_of_unlike_sites_e": {"Au1": -0.3, "Au2": -0.39}, "mean_basin_volumes_Å3": {"Au": 20.1, "In": 15.7, "Si": 10.8}}, "ground_state": {"method": "r²SCAN", "program": "our DFT code", "energy_above_hull_meV_per_atom": 27, "magnetic_order": "none"}, "run_times": {"this_property": ["Our DFT code, r²SCAN single point with Bader charges (7 atoms, 640 k-points): 22 s on 4 vCPUs (AMD EPYC)."]}}